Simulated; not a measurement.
{"material": "amorphous Ti₀.₇Ga₀.₃O₁.₈₅ on Ge", "family": "amorphous insulators on silicon, germanium and other cubic channels", "design": {"channel": "Ge", "host": "Ti", "guest": "Ga", "share": 0.3, "nitrogen": 0}, "what": "one periodic stack of amorphous Ti₀.₇Ga₀.₃O₁.₈₅ and Ge(001), with two interfaces", "formula": "Ga14Ti33Ge88O103", "method": "A stack is periodic, with two abrupt interfaces on Ge(001), and has no native oxide, interlayer, hydrogen or fixed charge. The insulator has just enough extra anions to take the electrons of the faces' cut bonds. The insulator was melted and quenched between the faces by the learned potential PET-MAD, with every mass set to 25 u, under restraints that keep the channel whole, its back bonds free of anions, the anions apart and the film unpolarised. Then r²SCAN relaxed it for up to about eight steps at one k-point, with the channel's inner planes held, and lined up the two sides by the potentials at their atoms. The insulator's edges are medians over 6 cells of the glass alone, which PET-MAD quenched and r²SCAN relaxed. They are from PBE0 with 1/ε∞ of exact exchange, in one snapshot of PET-MAD's zero-point and 300 K vibrations. The channel's edges are HSE06's at r²SCAN's lattice, with the valence edge raised as spin–orbit coupling raises r²SCAN's. The code is our DFT code, but for the channel's lattice and spin–orbit shift and the glass's ε∞, which are VASP's.", "check_against_measurements": {"summary": "This method failed its check, against internal photoemission from one group on 12 channels and photoemission from seven groups on silicon. Between channels, a change in the insulator's conduction edge over the channel's valence edge was 0.68 eV off (root mean square), where 0.5 was allowed and predicting no change gives 0.70. A change of insulator was 0.69 eV off for electrons, against 0.64, and 0.87 for holes, against 0.92. Without silica, both were about twice as far off as predicting no change. Against internal photoemission, the conduction edges of insulators other than silica lay 0.5 eV too low on silicon, on average, and 0.5 eV too high on germanium. Barriers for holes were 0.7 eV too high on average, and Al₂O₃'s and HfO₂'s on silicon 0.9 to 2.3 eV too high. Nine of the alloy channels weren't compared, SiGe among them. The channel's gap, which the barrier for electrons subtracts, is unchecked, as are the density, the permittivity and the bonds.", "properties": {}}, "caveats": ["The potential feels no long-range field, and it sets where the ions near the interface end up, and so the interface's dipole. Melting eight pairs again in r²SCAN moved their mean barriers by up to 0.7 eV, and the standard errors leave that out.", "A stack has a gap if r²SCAN gives it over 0.3 eV at its one k-point. The others are averaged in, and the mean is unsound if they are the majority.", "By our own rule, a cell is partly crystallised if its cations' strongest Bragg peak is over half a perfect crystal's. Glassy ones have 0.15 to 0.4 of it, and some lie between.", "The hybrid's gaps of these glasses can miss those of real films by about 2 eV either way. Silica's is 9.9 eV against a measured 8.9 (Afanas'ev and Stesmans, 2000)."], "this_stack": {"electron_barrier_ev": 1.403, "hole_barrier_ev": 2.999, "r2scan_gap_at_one_k_point_ev": 0.912}, "mean_of_all_stacks": {"electron_barrier_ev": 1.194, "hole_barrier_ev": 3.208, "percent_with_a_gap": 100.0}, "partly_crystallised": false, "strongest_bragg_peak_of_the_cations": 0.274, "mean_atom_of_the_channel_faces": {"bonds_to_insulator_anions": 2.062, "bonds_to_insulator_cations": 0.0, "bonds_along_the_face": 0.0, "share_with_under_four_bonds": 0.0}, "largest_force_left_ev_angstrom": 0.065, "quench_ps": 14.4, "structure_from_learned_potential": {"lattice_angstrom": [[11.361, 0.0, 0.0], [0.0, 11.361, 0.0], [0.0, 0.0, 32.081]], "sites_fractional": [["Ge", 0.9778, 0.9868, 0.4414], ["Ge", 0.2543, 0.2756, 0.4451], ["Ge", 0.0067, 0.5221, 0.448], ["Ge", 0.2228, 0.7266, 0.4456], ["Ge", 0.5136, 0.0139, 0.4346], ["Ge", 0.7175, 0.2275, 0.4456], ["Ge", 0.4634, 0.4883, 0.4493], ["Ge", 0.7709, 0.7751, 0.4394], ["Ge", 0.1159, 0.384, 0.401], ["Ge", 0.3638, 0.1328, 0.3996], ["Ge", 0.1232, 0.8746, 0.4006], ["Ge", 0.3662, 0.6236, 0.4002], ["Ge", 0.6138, 0.3794, 0.404], ["Ge", 0.8667, 0.1298, 0.3997], ["Ge", 0.6272, 0.8738, 0.3944], ["Ge", 0.8755, 0.6258, 0.3991], ["Ge", 0.9985, 0.2519, 0.3565], ["Ge", 0.2484, 0.9987, 0.3559], ["Ge", 0.0004, 0.7499, 0.3548], ["Ge", 0.2461, 0.4985, 0.3547], ["Ge", 0.4975, 0.2526, 0.3558], ["Ge", 0.7515, 0.0023, 0.353], ["Ge", 0.4957, 0.7459, 0.3552], ["Ge", 0.7468, 0.4975, 0.3574], ["Ge", 0.125, 0.125, 0.3099], ["Ge", 0.375, 0.375, 0.3099], ["Ge", 0.125, 0.625, 0.3099], ["Ge", 0.375, 0.875, 0.3099], ["Ge", 0.625, 0.125, 0.3099], ["Ge", 0.875, 0.375, 0.3099], ["Ge", 0.625, 0.625, 0.3099], ["Ge", 0.875, 0.875, 0.3099], ["Ge", 0.0, 0.0, 0.2656], ["Ge", 0.25, 0.25, 0.2656], ["Ge", 0.0, 0.5, 0.2656], ["Ge", 0.25, 0.75, 0.2656], ["Ge", 0.5, 0.0, 0.2656], ["Ge", 0.75, 0.25, 0.2656], ["Ge", 0.5, 0.5, 0.2656], ["Ge", 0.75, 0.75, 0.2656], ["Ge", 0.125, 0.375, 0.2213], ["Ge", 0.375, 0.125, 0.2213], ["Ge", 0.125, 0.875, 0.2213], ["Ge", 0.375, 0.625, 0.2213], ["Ge", 0.625, 0.375, 0.2213], ["Ge", 0.875, 0.125, 0.2213], ["Ge", 0.625, 0.875, 0.2213], ["Ge", 0.875, 0.625, 0.2213], ["Ge", 0.0, 0.25, 0.1771], ["Ge", 0.25, 0.0, 0.1771], ["Ge", 0.0, 0.75, 0.1771], ["Ge", 0.25, 0.5, 0.1771], ["Ge", 0.5, 0.25, 0.1771], ["Ge", 0.75, 0.0, 0.1771], ["Ge", 0.5, 0.75, 0.1771], ["Ge", 0.75, 0.5, 0.1771], ["Ge", 0.125, 0.125, 0.1328], ["Ge", 0.375, 0.375, 0.1328], ["Ge", 0.125, 0.625, 0.1328], ["Ge", 0.375, 0.875, 0.1328], ["Ge", 0.625, 0.125, 0.1328], ["Ge", 0.875, 0.375, 0.1328], ["Ge", 0.625, 0.625, 0.1328], ["Ge", 0.875, 0.875, 0.1328], ["Ge", 0.0003, 0.9973, 0.0864], ["Ge", 0.2544, 0.2449, 0.0884], ["Ge", 0.0009, 0.4985, 0.0882], ["Ge", 0.2532, 0.7444, 0.0884], ["Ge", 0.5023, 1.0, 0.0861], ["Ge", 0.7537, 0.2461, 0.0861], ["Ge", 0.5043, 0.4928, 0.0863], ["Ge", 0.747, 0.7558, 0.0889], ["Ge", 0.1297, 0.3696, 0.0463], ["Ge", 0.3776, 0.1247, 0.0407], ["Ge", 0.124, 0.8627, 0.0447], ["Ge", 0.3701, 0.6125, 0.0433], ["Ge", 0.6338, 0.371, 0.0396], ["Ge", 0.88, 0.1236, 0.0405], ["Ge", 0.6269, 0.8738, 0.041], ["Ge", 0.8715, 0.6298, 0.048], ["Ge", 0.028, 0.235, 0.999], ["Ge", 0.269, 0.9661, 0.0032], ["Ge", 0.0125, 0.7214, 0.0002], ["Ge", 0.2436, 0.4871, 0.9962], ["Ge", 0.4778, 0.2785, 0.9953], ["Ge", 0.7402, 0.0143, 0.9962], ["Ge", 0.5004, 0.7337, 0.0015], ["Ge", 0.7529, 0.5177, 0.9994], ["O", 0.4831, 0.2273, 0.75], ["O", 0.2797, 0.0495, 0.729], ["O", 0.8353, 0.4555, 0.6726], ["O", 0.965, 0.6841, 0.6498], ["Ga", 0.277, 0.7148, 0.6369], ["Ga", 0.215, 0.8697, 0.8563], ["Ga", 0.6313, 0.455, 0.6116], ["O", 0.1909, 0.3413, 0.6235], ["O", 0.6366, 0.5848, 0.6433], ["O", 0.2335, 0.2203, 0.9076], ["O", 0.477, 0.2494, 0.9397], ["Ti", 0.3972, 0.6448, 0.8498], ["O", 0.861, 0.6544, 0.7307], ["Ti", 0.3199, 0.1662, 0.8589], ["O", 0.7179, 0.9516, 0.5336], ["O", 0.0982, 0.145, 0.5737], ["O", 0.5183, 0.9841, 0.7975], ["O", 0.5883, 0.2838, 0.8238], ["O", 0.8769, 0.8782, 0.4577], ["O", 0.9777, 0.7832, 0.952], ["O", 0.8718, 0.3388, 0.7693], ["O", 0.0847, 0.5854, 0.9851], ["Ti", 0.798, 0.1994, 0.7618], ["O", 0.5877, 0.6947, 0.7321], ["O", 0.0339, 0.9346, 0.7], ["O", 0.3854, 0.6767, 0.6802], ["O", 0.0098, 0.0208, 0.9118], ["Ti", 0.4191, 0.5656, 0.5525], ["O", 0.2628, 0.8828, 0.8017], ["O", 0.2731, 0.498, 0.5535], ["O", 0.7075, 0.242, 0.7155], ["O", 0.5, 0.4611, 0.5795], ["O", 0.258, 0.5729, 0.7494], ["O", 0.6356, 0.9578, 0.8699], ["O", 0.1828, 0.2364, 0.4921], ["Ga", 0.7269, 0.2493, 0.5459], ["O", 0.217, 0.9655, 0.5568], ["O", 0.4716, 0.5595, 0.4978], ["O", 0.7156, 0.727, 0.4865], ["Ti", 0.5661, 0.1125, 0.9256], ["O", 0.9025, 0.236, 0.642], ["Ti", 0.4663, 0.3693, 0.8015], ["Ti", 0.0146, 0.4764, 0.9429], ["Ti", 0.1481, 0.0978, 0.5179], ["O", 0.494, 0.9805, 0.9386], ["O", 0.6211, 0.1051, 0.4629], ["Ti", 0.6556, 0.9575, 0.6659], ["O", 0.0043, 0.4006, 0.5746], ["Ti", 0.3336, 0.9149, 0.5169], ["Ti", 0.5825, 0.0219, 0.526], ["O", 0.1822, 0.0928, 0.6527], ["Ti", 0.1411, 0.0007, 0.608], ["O", 0.5506, 0.7003, 0.8689], ["O", 0.4324, 0.8677, 0.7384], ["O", 0.0602, 0.5013, 0.7116], ["Ti", 0.9125, 0.8933, 0.9169], ["Ti", 0.3457, 0.3886, 0.9151], ["Ga", 0.8205, 0.0011, 0.58], ["O", 0.4949, 0.5095, 0.8271], ["Ti", 0.5354, 0.2294, 0.6938], ["Ti", 0.5806, 0.585, 0.7805], ["O", 0.7281, 0.7061, 0.9101], ["O", 0.3706, 0.3674, 0.462], ["O", 0.1769, 0.5949, 0.6239], ["O", 0.8616, 0.5034, 0.96], ["O", 0.8385, 0.62, 0.5523], ["Ti", 0.7859, 0.3096, 0.6688], ["O", 0.3784, 0.3967, 0.9807], ["O", 0.0627, 0.4647, 0.7993], ["Ti", 0.1588, 0.4489, 0.7537], ["Ga", 0.6822, 0.3382, 0.8698], ["O", 0.5915, 0.1652, 0.5474], ["O", 0.3084, 0.3578, 0.7776], ["O", 0.1189, 0.6232, 0.4651], ["O", 0.0284, 0.533, 0.8908], ["O", 0.2186, 0.7965, 0.7209], ["Ti", 0.8821, 0.459, 0.8072], ["O", 0.6383, 0.4603, 0.9028], ["O", 0.6311, 0.3205, 0.6471], ["O", 0.7633, 0.288, 0.4921], ["O", 0.8992, 0.8555, 0.7708], ["O", 0.676, 0.179, 0.8868], ["O", 0.6765, 0.9343, 0.7288], ["O", 0.6312, 0.598, 0.9797], ["O", 0.5347, 0.4573, 0.7545], ["Ti", 0.3171, 0.2212, 0.7464], ["Ti", 0.0829, 0.6227, 0.848], ["O", 0.3167, 0.1346, 0.8002], ["Ti", 0.6107, 0.0876, 0.837], ["O", 0.219, 0.0271, 0.8711], ["O", 0.0224, 0.0409, 0.4909], ["Ti", 0.9354, 0.5765, 0.6898], ["O", 0.4374, 0.6948, 0.7937], ["O", 0.7357, 0.1091, 0.803], ["O", 0.9861, 0.9609, 0.6094], ["Ti", 0.1613, 0.467, 0.593], ["O", 0.3765, 0.2525, 0.6833], ["O", 0.4674, 0.9359, 0.5595], ["O", 0.088, 0.7747, 0.8638], ["O", 0.8467, 0.8522, 0.8674], ["O", 0.2501, 0.9629, 0.9472], ["Ga", 0.5513, 0.676, 0.676], ["O", 0.7949, 0.9512, 0.9501], ["O", 0.4617, 0.1116, 0.8704], ["O", 0.6478, 0.1283, 0.9767], ["O", 0.0018, 0.3156, 0.9527], ["O", 0.9364, 0.634, 0.8166], ["Ti", 0.5817, 0.8577, 0.7625], ["O", 0.685, 0.7765, 0.8039], ["Ti", 0.7457, 0.7415, 0.5431], ["O", 0.1282, 0.1253, 0.9819], ["O", 0.4804, 0.9448, 0.4833], ["O", 0.2195, 0.8707, 0.6396], ["Ga", 0.9747, 0.2419, 0.5911], ["O", 0.2429, 0.6076, 0.84], ["Ti", 0.357, 0.9782, 0.7759], ["O", 0.8257, 0.8338, 0.5847], ["O", 0.3398, 0.7936, 0.8823], ["O", 0.177, 0.2893, 0.721], ["Ga", 0.3934, 0.8569, 0.9321], ["O", 0.552, 0.0819, 0.6793], ["O", 0.2879, 0.7789, 0.4928], ["Ga", 0.194, 0.9436, 0.6951], ["O", 0.9417, 0.4582, 0.4909], ["O", 0.8153, 0.89, 0.6737], ["Ti", 0.8363, 0.7133, 0.7826], ["O", 0.3795, 0.7074, 0.5899], ["O", 0.7399, 0.5517, 0.7925], ["Ga", 0.9129, 0.8239, 0.6336], ["O", 0.5997, 0.7077, 0.5615], ["O", 0.5634, 0.8292, 0.6465], ["O", 0.8941, 0.1007, 0.7359], ["Ga", 0.8816, 0.471, 0.5438], ["O", 0.2686, 0.0254, 0.4852], ["O", 0.4895, 0.7251, 0.9464], ["Ti", 0.8959, 0.9429, 0.7235], ["Ti", 0.3347, 0.7106, 0.7379], ["Ga", 0.509, 0.8072, 0.5922], ["O", 0.3692, 0.8425, 0.9941], ["O", 0.7075, 0.0271, 0.6206], ["Ti", 0.6038, 0.6107, 0.9174], ["O", 0.3658, 0.3285, 0.8584], ["O", 0.4024, 0.5265, 0.9012], ["O", 0.2031, 0.451, 0.9425], ["O", 0.8558, 0.1559, 0.5623], ["Ti", 0.6903, 0.8066, 0.8652], ["Ti", 0.1532, 0.0832, 0.924], ["O", 0.8291, 0.3843, 0.8506], ["O", 0.7509, 0.3937, 0.5723], ["Ga", 0.2185, 0.2466, 0.6668]]}, "structure_after_r2scan": {"lattice_angstrom": [[11.361, 0.0, 0.0], [0.0, 11.361, 0.0], [0.0, 0.0, 32.081]], "sites_fractional": [["Ge", 0.9762, 0.9869, 0.4409], ["Ge", 0.2573, 0.2774, 0.4441], ["Ge", 0.008, 0.5251, 0.4469], ["Ge", 0.2228, 0.7275, 0.4448], ["Ge", 0.5145, 0.0186, 0.434], ["Ge", 0.7179, 0.2307, 0.4455], ["Ge", 0.4641, 0.4877, 0.448], ["Ge", 0.771, 0.7775, 0.439], ["Ge", 0.1165, 0.3848, 0.4012], ["Ge", 0.3638, 0.1336, 0.3995], ["Ge", 0.1238, 0.8771, 0.4011], ["Ge", 0.3664, 0.6245, 0.4002], ["Ge", 0.615, 0.3806, 0.4037], ["Ge", 0.8668, 0.1314, 0.4003], ["Ge", 0.6265, 0.8763, 0.3949], ["Ge", 0.8745, 0.6282, 0.399], ["Ge", 0.9991, 0.2522, 0.3559], ["Ge", 0.2489, 0.999, 0.3552], ["Ge", 0.0014, 0.751, 0.3546], ["Ge", 0.2466, 0.499, 0.3543], ["Ge", 0.4981, 0.2533, 0.3554], ["Ge", 0.7523, 0.0033, 0.3529], ["Ge", 0.4963, 0.7467, 0.3547], ["Ge", 0.7479, 0.4985, 0.3565], ["Ge", 0.125, 0.125, 0.3099], ["Ge", 0.375, 0.375, 0.3099], ["Ge", 0.125, 0.625, 0.3099], ["Ge", 0.375, 0.875, 0.3099], ["Ge", 0.625, 0.125, 0.3099], ["Ge", 0.875, 0.375, 0.3099], ["Ge", 0.625, 0.625, 0.3099], ["Ge", 0.875, 0.875, 0.3099], ["Ge", 0.0, 0.0, 0.2656], ["Ge", 0.25, 0.25, 0.2656], ["Ge", 0.0, 0.5, 0.2656], ["Ge", 0.25, 0.75, 0.2656], ["Ge", 0.5, 0.0, 0.2656], ["Ge", 0.75, 0.25, 0.2656], ["Ge", 0.5, 0.5, 0.2656], ["Ge", 0.75, 0.75, 0.2656], ["Ge", 0.125, 0.375, 0.2213], ["Ge", 0.375, 0.125, 0.2213], ["Ge", 0.125, 0.875, 0.2213], ["Ge", 0.375, 0.625, 0.2213], ["Ge", 0.625, 0.375, 0.2213], ["Ge", 0.875, 0.125, 0.2213], ["Ge", 0.625, 0.875, 0.2213], ["Ge", 0.875, 0.625, 0.2213], ["Ge", 0.0, 0.25, 0.1771], ["Ge", 0.25, 0.0, 0.1771], ["Ge", 0.0, 0.75, 0.1771], ["Ge", 0.25, 0.5, 0.1771], ["Ge", 0.5, 0.25, 0.1771], ["Ge", 0.75, 0.0, 0.1771], ["Ge", 0.5, 0.75, 0.1771], ["Ge", 0.75, 0.5, 0.1771], ["Ge", 0.125, 0.125, 0.1328], ["Ge", 0.375, 0.375, 0.1328], ["Ge", 0.125, 0.625, 0.1328], ["Ge", 0.375, 0.875, 0.1328], ["Ge", 0.625, 0.125, 0.1328], ["Ge", 0.875, 0.375, 0.1328], ["Ge", 0.625, 0.625, 0.1328], ["Ge", 0.875, 0.875, 0.1328], ["Ge", 0.0007, 0.9972, 0.0868], ["Ge", 0.255, 0.2448, 0.0884], ["Ge", 0.0007, 0.4992, 0.0886], ["Ge", 0.2539, 0.7446, 0.0885], ["Ge", 0.5024, 0.0002, 0.0863], ["Ge", 0.7538, 0.2465, 0.0863], ["Ge", 0.5052, 0.4926, 0.0862], ["Ge", 0.7478, 0.7555, 0.0891], ["Ge", 0.1299, 0.3713, 0.0465], ["Ge", 0.3788, 0.126, 0.0401], ["Ge", 0.1251, 0.8639, 0.0444], ["Ge", 0.3718, 0.6135, 0.0432], ["Ge", 0.637, 0.3723, 0.0389], ["Ge", 0.8819, 0.1253, 0.0404], ["Ge", 0.6283, 0.8748, 0.041], ["Ge", 0.8738, 0.6311, 0.0477], ["Ge", 0.0319, 0.2361, 0.999], ["Ge", 0.2691, 0.9695, 0.0035], ["Ge", 0.0155, 0.7224, 0.0003], ["Ge", 0.2474, 0.4856, 0.9971], ["Ge", 0.4814, 0.278, 0.9961], ["Ge", 0.7402, 0.0167, 0.9973], ["Ge", 0.4977, 0.7402, 0.0025], ["Ge", 0.7565, 0.5199, 0.9991], ["O", 0.487, 0.2302, 0.749], ["O", 0.2836, 0.0545, 0.7285], ["O", 0.8397, 0.4567, 0.6723], ["O", 0.966, 0.6858, 0.649], ["Ga", 0.2778, 0.7168, 0.6355], ["Ga", 0.2183, 0.8714, 0.8551], ["Ga", 0.6348, 0.4571, 0.6109], ["O", 0.1989, 0.3425, 0.6214], ["O", 0.6386, 0.5847, 0.6439], ["O", 0.2377, 0.2204, 0.9076], ["O", 0.4813, 0.2523, 0.9401], ["Ti", 0.4024, 0.6495, 0.8492], ["O", 0.8662, 0.6542, 0.7306], ["Ti", 0.3226, 0.1691, 0.8588], ["O", 0.7177, 0.9564, 0.5324], ["O", 0.1008, 0.1449, 0.573], ["O", 0.5247, 0.9893, 0.7966], ["O", 0.5893, 0.2877, 0.8242], ["O", 0.8782, 0.8774, 0.4584], ["O", 0.9825, 0.7856, 0.952], ["O", 0.8786, 0.3412, 0.7678], ["O", 0.0884, 0.5873, 0.9848], ["Ti", 0.8041, 0.2019, 0.7604], ["O", 0.5895, 0.6988, 0.7316], ["O", 0.0384, 0.9363, 0.6989], ["O", 0.3876, 0.6825, 0.6793], ["O", 0.0114, 0.0222, 0.9124], ["Ti", 0.4247, 0.57, 0.551], ["O", 0.2713, 0.8869, 0.8012], ["O", 0.2776, 0.5039, 0.5528], ["O", 0.7131, 0.2438, 0.7143], ["O", 0.5033, 0.4655, 0.5791], ["O", 0.262, 0.5804, 0.7496], ["O", 0.6408, 0.963, 0.8697], ["O", 0.1874, 0.2352, 0.4913], ["Ga", 0.7277, 0.2497, 0.5457], ["O", 0.2204, 0.9671, 0.5558], ["O", 0.4759, 0.5599, 0.4965], ["O", 0.7189, 0.7252, 0.4864], ["Ti", 0.5689, 0.1147, 0.9255], ["O", 0.9094, 0.2379, 0.6412], ["Ti", 0.467, 0.3737, 0.8022], ["Ti", 0.0197, 0.4782, 0.9429], ["Ti", 0.15, 0.0968, 0.5161], ["O", 0.495, 0.9835, 0.9382], ["O", 0.6198, 0.1098, 0.4632], ["Ti", 0.6605, 0.9594, 0.665], ["O", 0.0077, 0.4012, 0.5739], ["Ti", 0.3346, 0.9145, 0.5152], ["Ti", 0.5821, 0.0267, 0.5251], ["O", 0.1852, 0.0933, 0.6519], ["Ti", 0.1423, 0.0023, 0.606], ["O", 0.555, 0.7039, 0.8693], ["O", 0.4386, 0.872, 0.7384], ["O", 0.0659, 0.5055, 0.7107], ["Ti", 0.9131, 0.8964, 0.9182], ["Ti", 0.3524, 0.3919, 0.9158], ["Ga", 0.8217, 0.001, 0.578], ["O", 0.5012, 0.5131, 0.8274], ["Ti", 0.5404, 0.2306, 0.6929], ["Ti", 0.5822, 0.5874, 0.7797], ["O", 0.7299, 0.7125, 0.9112], ["O", 0.3754, 0.365, 0.4618], ["O", 0.1788, 0.5945, 0.6239], ["O", 0.8669, 0.5055, 0.96], ["O", 0.8335, 0.6164, 0.5543], ["Ti", 0.791, 0.3108, 0.6672], ["O", 0.382, 0.397, 0.9821], ["O", 0.0692, 0.4736, 0.7986], ["Ti", 0.1654, 0.4552, 0.7528], ["Ga", 0.6852, 0.3425, 0.8696], ["O", 0.5916, 0.1673, 0.5484], ["O", 0.3107, 0.3616, 0.7774], ["O", 0.1176, 0.627, 0.4648], ["O", 0.0345, 0.5323, 0.8901], ["O", 0.2245, 0.8056, 0.7206], ["Ti", 0.8825, 0.4627, 0.8055], ["O", 0.6466, 0.465, 0.9028], ["O", 0.6345, 0.3219, 0.6465], ["O", 0.762, 0.2922, 0.4923], ["O", 0.9053, 0.8578, 0.7701], ["O", 0.679, 0.1837, 0.8867], ["O", 0.684, 0.9381, 0.7285], ["O", 0.6336, 0.5979, 0.9794], ["O", 0.5337, 0.4603, 0.7544], ["Ti", 0.3216, 0.226, 0.745], ["Ti", 0.0894, 0.6173, 0.8462], ["O", 0.3224, 0.1396, 0.7999], ["Ti", 0.6151, 0.0927, 0.8367], ["O", 0.2217, 0.0283, 0.8707], ["O", 0.0219, 0.0424, 0.4904], ["Ti", 0.9397, 0.5779, 0.689], ["O", 0.4414, 0.6978, 0.7937], ["O", 0.739, 0.1164, 0.8024], ["O", 0.9872, 0.9585, 0.607], ["Ti", 0.1658, 0.4689, 0.5915], ["O", 0.381, 0.253, 0.6825], ["O", 0.4689, 0.9384, 0.5585], ["O", 0.0952, 0.7709, 0.8601], ["O", 0.8507, 0.8545, 0.8682], ["O", 0.2516, 0.9636, 0.9472], ["Ga", 0.5538, 0.6801, 0.6752], ["O", 0.7957, 0.953, 0.9512], ["O", 0.4651, 0.1145, 0.8701], ["O", 0.6484, 0.1303, 0.9771], ["O", 0.0069, 0.3178, 0.9527], ["O", 0.9361, 0.6351, 0.817], ["Ti", 0.5886, 0.8628, 0.7622], ["O", 0.6899, 0.781, 0.8037], ["Ti", 0.7433, 0.7378, 0.5427], ["O", 0.1318, 0.1259, 0.9819], ["O", 0.4792, 0.949, 0.4825], ["O", 0.2205, 0.8723, 0.6384], ["Ga", 0.9778, 0.2428, 0.5896], ["O", 0.2513, 0.6015, 0.8412], ["Ti", 0.363, 0.984, 0.7751], ["O", 0.8195, 0.833, 0.5842], ["O", 0.3427, 0.7955, 0.8818], ["O", 0.1839, 0.2954, 0.719], ["Ga", 0.3944, 0.8594, 0.9319], ["O", 0.5567, 0.0823, 0.6796], ["O", 0.2901, 0.7766, 0.4926], ["Ga", 0.1983, 0.9508, 0.6932], ["O", 0.9451, 0.462, 0.4906], ["O", 0.8192, 0.8904, 0.673], ["Ti", 0.8413, 0.7167, 0.7821], ["O", 0.3804, 0.7099, 0.5892], ["O", 0.742, 0.553, 0.791], ["Ga", 0.9129, 0.8243, 0.6316], ["O", 0.5944, 0.7059, 0.5599], ["O", 0.5678, 0.8314, 0.6452], ["O", 0.8995, 0.102, 0.7351], ["Ga", 0.8837, 0.4706, 0.5431], ["O", 0.2646, 0.0201, 0.4826], ["O", 0.4919, 0.7294, 0.9472], ["Ti", 0.9008, 0.9442, 0.7223], ["Ti", 0.3398, 0.7185, 0.7366], ["Ga", 0.5095, 0.8102, 0.5911], ["O", 0.3704, 0.8466, 0.9943], ["O", 0.7127, 0.0298, 0.6202], ["Ti", 0.6061, 0.6138, 0.9182], ["O", 0.3689, 0.3323, 0.859], ["O", 0.4132, 0.5281, 0.9031], ["O", 0.2092, 0.4538, 0.9429], ["O", 0.8574, 0.1568, 0.5618], ["Ti", 0.6944, 0.81, 0.8657], ["Ti", 0.156, 0.0843, 0.9237], ["O", 0.8312, 0.388, 0.8491], ["O", 0.7546, 0.3923, 0.5731], ["Ga", 0.2237, 0.248, 0.665]]}, "definitions": "The barrier for holes is the channel's valence edge less the insulator's, and that for electrons is the insulator's conduction edge less the channel's. By our own rule, the glass's valence edge passes over one filled level for every 20 anions, which in oxides usually puts it 0.2 to 0.7 eV under the highest, and with nitrogen can put it further. Its conduction edge passes over up to as many empty levels that are spread over fewer than ten atoms.", "run_times": ["r²SCAN and HSE06 on the channel's crystal in our DFT code (8 atoms): 44 s on 16 vCPUs (Intel Xeon).", "melt, quench and vibrations of the glass with PET-MAD, 6 runs (114 atoms): 1,503 to 3,183 s each on 4 vCPUs (AMD EPYC, Intel Xeon).", "r²SCAN relaxation of the glass in our DFT code, 6 runs (114 atoms): 190 to 636 s each on 16 vCPUs (AMD EPYC).", "levels of the glass in our DFT code, once with HSE06 and twice with dielectric-dependent PBE0, 6 runs (114 atoms): 344 to 808 s each on 16 vCPUs (AMD EPYC).", "melt and quench of the insulator on the channel with PET-MAD, 10 runs (238 atoms): 566 to 1,295 s each on 16 vCPUs (AMD EPYC, Intel Xeon).", "r²SCAN relaxation of the stack in our DFT code, 10 runs (238 atoms): 259 to 863 s each on 16 vCPUs (AMD EPYC, Intel Xeon)."]}